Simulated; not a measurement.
{"material": "amorphous Ti₀.₇Sr₀.₃O₁.₂₄N₀.₃₁ on 4H-SiC", "family": "amorphous insulators on GaN and silicon carbide", "design": {"channel": "4H-SiC", "host": "Ti", "guest": "Sr", "share": 0.3, "nitrogen": 0.2}, "what": "one periodic stack of amorphous Ti₀.₇Sr₀.₃O₁.₂₄N₀.₃₁ and 4H-SiC(0001), with two interfaces", "formula": "Sr12Ti28C120H24N14O59Si120", "method": "Quenched from the melt with the learned potential PET-MAD, and partly relaxed in r²SCAN with the channel's inner planes held. The barriers use this stack's line-up, HSE06 edges for the channel, and dielectric-dependent PBE0 edges for the vibrating glass. The channel is two mirrored halves, whose backs are capped with hydrogen and face each other across a gap.", "check_against_measurements": {"summary": "Barriers for holes were compared with 18 photoemission values from three groups, mostly of simple oxides on GaN. A change of insulator within one group's values was 0.63 eV off, against 1.03 eV for predicting no change, but among the metal oxides alone it was hardly better than predicting no change. Barriers for electrons failed the same check (1.6 eV off, no better than no change), and oxynitrides, the interface's own dipole and the other properties are unchecked.", "properties": {"barrier for holes": {"bar": "missed, with an error in a change of 0.63 eV, where 0.5 was allowed and predicting no change gives 1.03", "least_change_taken_as_resolved": "0.65 eV"}}, "failed": {"barrier for electrons": "an error in a change of 1.63 eV, against a bar of 0.50 and 1.60 for predicting no change"}}, "known_limit": "Against 12 measured cases on GaN and SiC, ten of this method's conduction edges were within about 0.8 eV, as often high as low. MgO's was about 3 eV too low, and that of an oxide of Al and Ti 1.5 eV too high. So a change in the barrier for electrons between insulators was no better than predicting none.", "caveats": ["By our own rule, a cell is partly crystallised if its cations' strongest Bragg peak is over half a perfect crystal's. Glassy ones have 0.15 to 0.4 of it, and some lie between.", "The hybrid's gaps of these glasses can miss those of real films by about 2 eV either way. Silica's is 9.9 eV against a measured 8.9 (Afanas'ev and Stesmans, 2000), and MgO's barriers on GaN are 2.3 eV for holes and 0.1 for electrons, against a measured 1.2 and 2.8 (Supardan and colleagues, 2019)."], "quench_ps": 13.8, "partly_crystallised": false, "strongest_bragg_peak_of_the_cations": 0.216, "barriers_ev": {"electrons": -0.262, "holes": 1.383}, "r2scan_gap_at_one_k_point_ev": 1.766, "largest_force_left_ev_angstrom": 0.08, "structure_from_learned_potential": {"lattice_angstrom": [[9.228, 5.328, 0.0], [-9.228, 5.328, 0.0], [0.0, 0.0, 45.371]], "sites_fractional": [["Si", 0.0039, 0.5057, 0.6044], ["Si", 0.1678, 0.8419, 0.6066], ["Si", 0.0014, 0.0063, 0.6051], ["Si", 0.1675, 0.3377, 0.5933], ["Si", 0.3344, 0.6768, 0.6063], ["Si", 0.3368, 0.1756, 0.6049], ["Si", 0.5001, 0.5115, 0.6051], ["Si", 0.6686, 0.8397, 0.6049], ["Si", 0.5023, 0.0051, 0.604], ["Si", 0.6742, 0.3389, 0.6041], ["Si", 0.8379, 0.6783, 0.6058], ["Si", 0.8323, 0.1691, 0.6042], ["C", 0.1679, 0.6736, 0.5913], ["C", 0.3354, 0.007, 0.5911], ["C", 0.1686, 0.1701, 0.5894], ["C", 0.3326, 0.5078, 0.5898], ["C", 0.5015, 0.8375, 0.5902], ["C", 0.5046, 0.3417, 0.5918], ["C", 0.6695, 0.6734, 0.5906], ["C", 0.8354, 0.0053, 0.5904], ["C", 0.6684, 0.1708, 0.5897], ["C", 0.8382, 0.5086, 0.591], ["C", 0.0031, 0.841, 0.5907], ["C", 0.9984, 0.336, 0.5895], ["Si", 0.1669, 0.6687, 0.5494], ["Si", 0.3336, 0.0009, 0.5492], ["Si", 0.1668, 0.1656, 0.5475], ["Si", 0.3345, 0.5028, 0.5477], ["Si", 0.5001, 0.8339, 0.5489], ["Si", 0.5014, 0.3348, 0.5493], ["Si", 0.6677, 0.6679, 0.5491], ["Si", 0.833, 0.0, 0.5489], ["Si", 0.6663, 0.1666, 0.5484], ["Si", 0.8343, 0.5025, 0.5491], ["Si", 0.0002, 0.8341, 0.5492], ["Si", 0.9985, 0.3335, 0.5474], ["C", 0.1667, 0.5, 0.5348], ["C", 0.3333, 0.8333, 0.5348], ["C", 0.1667, 1.0, 0.5348], ["C", 0.3333, 0.3333, 0.5348], ["C", 0.5, 0.6667, 0.5348], ["C", 0.5, 0.1667, 0.5348], ["C", 0.6667, 0.5, 0.5348], ["C", 0.8333, 0.8333, 0.5348], ["C", 0.6667, 1.0, 0.5348], ["C", 0.8333, 0.3333, 0.5348], ["C", 0.0, 0.6667, 0.5348], ["C", 0.0, 0.1667, 0.5348], ["Si", 0.1667, 0.5, 0.493], ["Si", 0.3333, 0.8333, 0.493], ["Si", 0.1667, 1.0, 0.493], ["Si", 0.3333, 0.3333, 0.493], ["Si", 0.5, 0.6667, 0.493], ["Si", 0.5, 0.1667, 0.493], ["Si", 0.6667, 0.5, 0.493], ["Si", 0.8333, 0.8333, 0.493], ["Si", 0.6667, 1.0, 0.493], ["Si", 0.8333, 0.3333, 0.493], ["Si", 0.0, 0.6667, 0.493], ["Si", 0.0, 0.1667, 0.493], ["C", 0.1667, 0.6667, 0.4791], ["C", 0.3333, 0.0, 0.4791], ["C", 0.1667, 0.1667, 0.4791], ["C", 0.3333, 0.5, 0.4791], ["C", 0.5, 0.8333, 0.4791], ["C", 0.5, 0.3333, 0.4791], ["C", 0.6667, 0.6667, 0.4791], ["C", 0.8333, 0.0, 0.4791], ["C", 0.6667, 0.1667, 0.4791], ["C", 0.8333, 0.5, 0.4791], ["C", 0.0, 0.8333, 0.4791], ["C", 0.0, 0.3333, 0.4791], ["Si", 0.1667, 0.6667, 0.4375], ["Si", 0.3333, 0.0, 0.4375], ["Si", 0.1667, 0.1667, 0.4375], ["Si", 0.3333, 0.5, 0.4375], ["Si", 0.5, 0.8333, 0.4375], ["Si", 0.5, 0.3333, 0.4375], ["Si", 0.6667, 0.6667, 0.4375], ["Si", 0.8333, 0.0, 0.4375], ["Si", 0.6667, 0.1667, 0.4375], ["Si", 0.8333, 0.5, 0.4375], ["Si", 0.0, 0.8333, 0.4375], ["Si", 0.0, 0.3333, 0.4375], ["C", 1.0, 0.5, 0.4238], ["C", 0.1667, 0.8333, 0.4238], ["C", 0.0, 0.0, 0.4238], ["C", 0.1667, 0.3333, 0.4238], ["C", 0.3333, 0.6667, 0.4238], ["C", 0.3333, 0.1667, 0.4238], ["C", 0.5, 0.5, 0.4238], ["C", 0.6667, 0.8333, 0.4238], ["C", 0.5, 1.0, 0.4238], ["C", 0.6667, 0.3333, 0.4238], ["C", 0.8333, 0.6667, 0.4238], ["C", 0.8333, 0.1667, 0.4238], ["Si", 1.0, 0.5, 0.382], ["Si", 0.1667, 0.8333, 0.382], ["Si", 0.0, 0.0, 0.382], ["Si", 0.1667, 0.3333, 0.382], ["Si", 0.3333, 0.6667, 0.382], ["Si", 0.3333, 0.1667, 0.382], ["Si", 0.5, 0.5, 0.382], ["Si", 0.6667, 0.8333, 0.382], ["Si", 0.5, 1.0, 0.382], ["Si", 0.6667, 0.3333, 0.382], ["Si", 0.8333, 0.6667, 0.382], ["Si", 0.8333, 0.1667, 0.382], ["C", 0.1667, 0.6667, 0.3681], ["C", 0.3333, 0.0, 0.3681], ["C", 0.1667, 0.1667, 0.3681], ["C", 0.3333, 0.5, 0.3681], ["C", 0.5, 0.8333, 0.3681], ["C", 0.5, 0.3333, 0.3681], ["C", 0.6667, 0.6667, 0.3681], ["C", 0.8333, 0.0, 0.3681], ["C", 0.6667, 0.1667, 0.3681], ["C", 0.8333, 0.5, 0.3681], ["C", 0.0, 0.8333, 0.3681], ["C", 0.0, 0.3333, 0.3681], ["H", 0.1667, 0.6667, 0.3445], ["H", 0.3333, 0.0, 0.3445], ["H", 0.1667, 0.1667, 0.3445], ["H", 0.3333, 0.5, 0.3445], ["H", 0.5, 0.8333, 0.3445], ["H", 0.5, 0.3333, 0.3445], ["H", 0.6667, 0.6667, 0.3445], ["H", 0.8333, 0.0, 0.3445], ["H", 0.6667, 0.1667, 0.3445], ["H", 0.8333, 0.5, 0.3445], ["H", 0.0, 0.8333, 0.3445], ["H", 0.0, 0.3333, 0.3445], ["Si", 0.9976, 0.5009, 0.9992], ["Si", 0.1614, 0.8286, 0.0025], ["Si", 0.9981, 0.9984, 0.0018], ["Si", 0.1637, 0.3312, 0.9998], ["Si", 0.3357, 0.6668, 0.0002], ["Si", 0.3325, 0.1682, 0.0001], ["Si", 0.5007, 0.501, 0.9969], ["Si", 0.6667, 0.835, 0.0004], ["Si", 0.5006, 0.9982, 0.0014], ["Si", 0.6657, 0.3307, 0.9978], ["Si", 0.832, 0.6687, 0.0007], ["Si", 0.8379, 0.167, 0.9999], ["C", 0.1673, 0.6653, 0.0141], ["C", 0.3322, 0.9999, 0.0138], ["C", 0.1659, 0.1659, 0.014], ["C", 0.3327, 0.4977, 0.0129], ["C", 0.4999, 0.8331, 0.0147], ["C", 0.4998, 0.3339, 0.0124], ["C", 0.6647, 0.6665, 0.0136], ["C", 0.8332, 0.9999, 0.0146], ["C", 0.6685, 0.1657, 0.0131], ["C", 0.8303, 0.4997, 0.0133], ["C", 0.9982, 0.8329, 0.0151], ["C", 1.0, 0.3347, 0.0139], ["Si", 0.1668, 0.6659, 0.0556], ["Si", 0.3334, 0.0004, 0.0557], ["Si", 0.1669, 0.167, 0.0557], ["Si", 0.3334, 0.4995, 0.0549], ["Si", 0.5, 0.8332, 0.0559], ["Si", 0.5003, 0.3341, 0.0546], ["Si", 0.6658, 0.666, 0.0551], ["Si", 0.8331, 0.9999, 0.0558], ["Si", 0.6674, 0.1669, 0.0551], ["Si", 0.8323, 0.4995, 0.055], ["Si", 0.9993, 0.8331, 0.0563], ["Si", 0.0, 0.3338, 0.0553], ["C", 0.1667, 0.5, 0.0692], ["C", 0.3333, 0.8333, 0.0692], ["C", 0.1667, 1.0, 0.0692], ["C", 0.3333, 0.3333, 0.0692], ["C", 0.5, 0.6667, 0.0692], ["C", 0.5, 0.1667, 0.0692], ["C", 0.6667, 0.5, 0.0692], ["C", 0.8333, 0.8333, 0.0692], ["C", 0.6667, 1.0, 0.0692], ["C", 0.8333, 0.3333, 0.0692], ["C", 0.0, 0.6667, 0.0692], ["C", 0.0, 0.1667, 0.0692], ["Si", 0.1667, 0.5, 0.111], ["Si", 0.3333, 0.8333, 0.111], ["Si", 0.1667, 1.0, 0.111], ["Si", 0.3333, 0.3333, 0.111], ["Si", 0.5, 0.6667, 0.111], ["Si", 0.5, 0.1667, 0.111], ["Si", 0.6667, 0.5, 0.111], ["Si", 0.8333, 0.8333, 0.111], ["Si", 0.6667, 1.0, 0.111], ["Si", 0.8333, 0.3333, 0.111], ["Si", 0.0, 0.6667, 0.111], ["Si", 0.0, 0.1667, 0.111], ["C", 0.1667, 0.6667, 0.1249], ["C", 0.3333, 0.0, 0.1249], ["C", 0.1667, 0.1667, 0.1249], ["C", 0.3333, 0.5, 0.1249], ["C", 0.5, 0.8333, 0.1249], ["C", 0.5, 0.3333, 0.1249], ["C", 0.6667, 0.6667, 0.1249], ["C", 0.8333, 0.0, 0.1249], ["C", 0.6667, 0.1667, 0.1249], ["C", 0.8333, 0.5, 0.1249], ["C", 0.0, 0.8333, 0.1249], ["C", 0.0, 0.3333, 0.1249], ["Si", 0.1667, 0.6667, 0.1665], ["Si", 0.3333, 0.0, 0.1665], ["Si", 0.1667, 0.1667, 0.1665], ["Si", 0.3333, 0.5, 0.1665], ["Si", 0.5, 0.8333, 0.1665], ["Si", 0.5, 0.3333, 0.1665], ["Si", 0.6667, 0.6667, 0.1665], ["Si", 0.8333, 0.0, 0.1665], ["Si", 0.6667, 0.1667, 0.1665], ["Si", 0.8333, 0.5, 0.1665], ["Si", 0.0, 0.8333, 0.1665], ["Si", 0.0, 0.3333, 0.1665], ["C", 1.0, 0.5, 0.1802], ["C", 0.1667, 0.8333, 0.1802], ["C", 0.0, 0.0, 0.1802], ["C", 0.1667, 0.3333, 0.1802], ["C", 0.3333, 0.6667, 0.1802], ["C", 0.3333, 0.1667, 0.1802], ["C", 0.5, 0.5, 0.1802], ["C", 0.6667, 0.8333, 0.1802], ["C", 0.5, 1.0, 0.1802], ["C", 0.6667, 0.3333, 0.1802], ["C", 0.8333, 0.6667, 0.1802], ["C", 0.8333, 0.1667, 0.1802], ["Si", 1.0, 0.5, 0.222], ["Si", 0.1667, 0.8333, 0.222], ["Si", 0.0, 0.0, 0.222], ["Si", 0.1667, 0.3333, 0.222], ["Si", 0.3333, 0.6667, 0.222], ["Si", 0.3333, 0.1667, 0.222], ["Si", 0.5, 0.5, 0.222], ["Si", 0.6667, 0.8333, 0.222], ["Si", 0.5, 1.0, 0.222], ["Si", 0.6667, 0.3333, 0.222], ["Si", 0.8333, 0.6667, 0.222], ["Si", 0.8333, 0.1667, 0.222], ["C", 0.1667, 0.6667, 0.2359], ["C", 0.3333, 0.0, 0.2359], ["C", 0.1667, 0.1667, 0.2359], ["C", 0.3333, 0.5, 0.2359], ["C", 0.5, 0.8333, 0.2359], ["C", 0.5, 0.3333, 0.2359], ["C", 0.6667, 0.6667, 0.2359], ["C", 0.8333, 0.0, 0.2359], ["C", 0.6667, 0.1667, 0.2359], ["C", 0.8333, 0.5, 0.2359], ["C", 0.0, 0.8333, 0.2359], ["C", 0.0, 0.3333, 0.2359], ["H", 0.1667, 0.6667, 0.2595], ["H", 0.3333, 0.0, 0.2595], ["H", 0.1667, 0.1667, 0.2595], ["H", 0.3333, 0.5, 0.2595], ["H", 0.5, 0.8333, 0.2595], ["H", 0.5, 0.3333, 0.2595], ["H", 0.6667, 0.6667, 0.2595], ["H", 0.8333, 0.0, 0.2595], ["H", 0.6667, 0.1667, 0.2595], ["H", 0.8333, 0.5, 0.2595], ["H", 0.0, 0.8333, 0.2595], ["H", 0.0, 0.3333, 0.2595], ["O", 0.1479, 0.3091, 0.9636], ["O", 0.1198, 0.286, 0.9094], ["O", 0.7001, 0.341, 0.6397], ["Ti", 0.1386, 0.9329, 0.885], ["O", 0.5076, 0.7615, 0.7915], ["O", 0.1792, 0.1824, 0.7722], ["O", 0.3259, 0.154, 0.963], ["Ti", 0.3243, 0.8483, 0.666], ["N", 0.8238, 0.0136, 0.6931], ["O", 0.9448, 0.8556, 0.8612], ["O", 0.0148, 0.7749, 0.8035], ["O", 0.9861, 0.341, 0.6936], ["Ti", 0.8264, 0.2426, 0.7753], ["O", 0.8459, 0.0816, 0.9099], ["O", 0.1556, 0.8319, 0.9661], ["O", 0.19, 0.1804, 0.6955], ["O", 0.8409, 0.6961, 0.6418], ["N", 0.3374, 0.6891, 0.6437], ["O", 0.8694, 0.5164, 0.6876], ["Ti", 0.0193, 0.4831, 0.836], ["O", 0.9929, 0.998, 0.9651], ["Ti", 0.9715, 0.2762, 0.8848], ["Ti", 0.7327, 0.0861, 0.8398], ["O", 0.5095, 0.0029, 0.6401], ["N", 0.202, 0.6516, 0.823], ["Ti", 0.2086, 0.8195, 0.8032], ["Sr", 0.6342, 0.4813, 0.6689], ["O", 0.041, 0.0127, 0.9121], ["O", 0.1887, 0.7168, 0.6946], ["Sr", 0.3958, 0.7663, 0.8668], ["Sr", 0.4894, 0.8696, 0.7414], ["O", 0.6733, 0.191, 0.8037], ["Ti", 0.1369, 0.312, 0.7831], ["O", 0.0174, 0.7633, 0.9117], ["Sr", 0.1918, 0.3739, 0.6634], ["O", 0.3108, 0.9696, 0.9126], ["Ti", 0.8554, 0.3575, 0.667], ["O", 0.549, 0.3439, 0.7129], ["Sr", 0.3734, 0.318, 0.9164], ["O", 0.9872, 0.719, 0.7278], ["O", 0.7791, 0.0112, 0.8061], ["Ti", 0.677, 0.3233, 0.8585], ["Ti", 0.5042, 0.4513, 0.8128], ["O", 0.4853, 0.9923, 0.9647], ["Ti", 0.5215, 0.1652, 0.7096], ["O", 0.689, 0.655, 0.819], ["Ti", 0.4843, 0.6741, 0.667], ["O", 0.8313, 0.3921, 0.7585], ["O", 0.3205, 0.1878, 0.6403], ["Ti", 0.88, 0.7018, 0.833], ["O", 0.1055, 0.4654, 0.8689], ["O", 0.8556, 0.1615, 0.9639], ["O", 0.992, 0.2527, 0.7519], ["Sr", 0.741, 0.5573, 0.7433], ["O", 0.38, 0.5486, 0.697], ["O", 0.9941, 0.3444, 0.8052], ["O", 0.998, 0.5099, 0.9642], ["Ti", 0.0187, 0.7174, 0.6889], ["Ti", 0.6675, 0.0086, 0.6666], ["Sr", 0.8173, 0.5075, 0.9292], ["O", 0.708, 0.7127, 0.6921], ["O", 0.9193, 0.111, 0.8575], ["Ti", 0.0011, 0.1518, 0.9395], ["N", 0.3546, 0.0333, 0.69], ["O", 0.0179, 0.8935, 0.6869], ["O", 0.2661, 0.1215, 0.8729], ["O", 0.2587, 0.7598, 0.7705], ["Ti", 0.5173, 0.6771, 0.9429], ["N", 0.5014, 0.5132, 0.959], ["Ti", 0.3854, 0.0807, 0.8471], ["O", 0.7273, 0.0889, 0.7487], ["Ti", 0.8477, 0.1681, 0.7147], ["N", 0.6794, 0.8568, 0.6428], ["O", 0.7659, 0.7898, 0.9125], ["N", 0.4768, 0.5335, 0.6409], ["O", 0.8368, 0.2833, 0.8534], ["Ti", 0.8311, 0.8574, 0.6686], ["Sr", 0.666, 0.1423, 0.927], ["Ti", 0.2065, 0.055, 0.6705], ["O", 0.7681, 0.803, 0.763], ["O", 0.6269, 0.3484, 0.8938], ["Sr", 0.1639, 0.5274, 0.9288], ["O", 0.4209, 0.6343, 0.9079], ["Sr", 0.0765, 0.5368, 0.7343], ["O", 0.6633, 0.3186, 0.9624], ["Ti", 0.3166, 0.6106, 0.7955], ["O", 0.6681, 0.8979, 0.8612], ["N", 0.8643, 0.5311, 0.8447], ["Ti", 0.8348, 0.9397, 0.8815], ["Ti", 0.3169, 0.9822, 0.9508], ["O", 0.6586, 0.8393, 0.9646], ["O", 0.011, 0.0193, 0.6407], ["N", 0.1808, 0.8575, 0.6442], ["Ti", 0.7, 0.8196, 0.7963], ["O", 0.5103, 0.8658, 0.6881], ["N", 0.3517, 0.0289, 0.8068], ["Ti", 0.5066, 0.1886, 0.7861], ["O", 0.0047, 0.4768, 0.6398], ["O", 0.8299, 0.1784, 0.6402], ["Sr", 0.0074, 0.9722, 0.7371], ["O", 0.5122, 0.3035, 0.8366], ["O", 0.2325, 0.8791, 0.8568], ["Sr", 0.3483, 0.3581, 0.7317], ["O", 0.4842, 0.1068, 0.7497], ["N", 0.5647, 0.0951, 0.8589], ["O", 0.3537, 0.6737, 0.9642], ["N", 0.7008, 0.1855, 0.692], ["O", 0.8984, 0.3477, 0.9103], ["N", 0.3302, 0.4578, 0.8128], ["Ti", 0.9273, 0.8349, 0.9344], ["O", 0.846, 0.6941, 0.9648], ["O", 0.2432, 0.4891, 0.762], ["N", 0.5209, 0.3755, 0.7789]]}, "structure_after_r2scan": {"lattice_angstrom": [[9.228, 5.328, 0.0], [-9.228, 5.328, 0.0], [0.0, 0.0, 45.371]], "sites_fractional": [["Si", 0.0028, 0.5019, 0.6041], ["Si", 0.1667, 0.8374, 0.6059], ["Si", 0.9998, 0.002, 0.6049], ["Si", 0.1666, 0.3351, 0.593], ["Si", 0.3334, 0.6728, 0.6054], ["Si", 0.3354, 0.1714, 0.6048], ["Si", 0.4977, 0.5059, 0.6051], ["Si", 0.667, 0.8355, 0.6041], ["Si", 0.5012, 0.0013, 0.6035], ["Si", 0.6731, 0.3341, 0.6039], ["Si", 0.8351, 0.6727, 0.6053], ["Si", 0.8309, 0.1646, 0.6035], ["C", 0.1665, 0.6697, 0.5909], ["C", 0.3344, 0.0039, 0.5909], ["C", 0.1676, 0.1677, 0.5895], ["C", 0.332, 0.5044, 0.5895], ["C", 0.5004, 0.8346, 0.5897], ["C", 0.5035, 0.3378, 0.5919], ["C", 0.6669, 0.6685, 0.5904], ["C", 0.8346, 0.0017, 0.5901], ["C", 0.6672, 0.1671, 0.5894], ["C", 0.8367, 0.5045, 0.5908], ["C", 0.0013, 0.8369, 0.5906], ["C", 0.9977, 0.3328, 0.5893], ["Si", 0.1665, 0.668, 0.5492], ["Si", 0.3337, 0.0006, 0.5491], ["Si", 0.1665, 0.1653, 0.5474], ["Si", 0.3343, 0.5022, 0.5475], ["Si", 0.4999, 0.8336, 0.5487], ["Si", 0.5014, 0.3341, 0.5494], ["Si", 0.6671, 0.6669, 0.549], ["Si", 0.8328, 0.9994, 0.5487], ["Si", 0.6661, 0.1659, 0.5484], ["Si", 0.8342, 0.5019, 0.5491], ["Si", 0.9997, 0.8333, 0.5492], ["Si", 0.9984, 0.3329, 0.5472], ["C", 0.1667, 0.5, 0.5348], ["C", 0.3333, 0.8333, 0.5348], ["C", 0.1667, 1.0, 0.5348], ["C", 0.3333, 0.3333, 0.5348], ["C", 0.5, 0.6667, 0.5348], ["C", 0.5, 0.1667, 0.5348], ["C", 0.6667, 0.5, 0.5348], ["C", 0.8333, 0.8333, 0.5348], ["C", 0.6667, 1.0, 0.5348], ["C", 0.8333, 0.3333, 0.5348], ["C", 0.0, 0.6667, 0.5348], ["C", 0.0, 0.1667, 0.5348], ["Si", 0.1667, 0.5, 0.493], ["Si", 0.3333, 0.8333, 0.493], ["Si", 0.1667, 1.0, 0.493], ["Si", 0.3333, 0.3333, 0.493], ["Si", 0.5, 0.6667, 0.493], ["Si", 0.5, 0.1667, 0.493], ["Si", 0.6667, 0.5, 0.493], ["Si", 0.8333, 0.8333, 0.493], ["Si", 0.6667, 1.0, 0.493], ["Si", 0.8333, 0.3333, 0.493], ["Si", 0.0, 0.6667, 0.493], ["Si", 0.0, 0.1667, 0.493], ["C", 0.1667, 0.6667, 0.4791], ["C", 0.3333, 0.0, 0.4791], ["C", 0.1667, 0.1667, 0.4791], ["C", 0.3333, 0.5, 0.4791], ["C", 0.5, 0.8333, 0.4791], ["C", 0.5, 0.3333, 0.4791], ["C", 0.6667, 0.6667, 0.4791], ["C", 0.8333, 0.0, 0.4791], ["C", 0.6667, 0.1667, 0.4791], ["C", 0.8333, 0.5, 0.4791], ["C", 0.0, 0.8333, 0.4791], ["C", 0.0, 0.3333, 0.4791], ["Si", 0.1667, 0.6667, 0.4375], ["Si", 0.3333, 0.0, 0.4375], ["Si", 0.1667, 0.1667, 0.4375], ["Si", 0.3333, 0.5, 0.4375], ["Si", 0.5, 0.8333, 0.4375], ["Si", 0.5, 0.3333, 0.4375], ["Si", 0.6667, 0.6667, 0.4375], ["Si", 0.8333, 0.0, 0.4375], ["Si", 0.6667, 0.1667, 0.4375], ["Si", 0.8333, 0.5, 0.4375], ["Si", 0.0, 0.8333, 0.4375], ["Si", 0.0, 0.3333, 0.4375], ["C", 1.0, 0.5, 0.4238], ["C", 0.1667, 0.8333, 0.4238], ["C", 0.0, 0.0, 0.4238], ["C", 0.1667, 0.3333, 0.4238], ["C", 0.3333, 0.6667, 0.4238], ["C", 0.3333, 0.1667, 0.4238], ["C", 0.5, 0.5, 0.4238], ["C", 0.6667, 0.8333, 0.4238], ["C", 0.5, 1.0, 0.4238], ["C", 0.6667, 0.3333, 0.4238], ["C", 0.8333, 0.6667, 0.4238], ["C", 0.8333, 0.1667, 0.4238], ["Si", 1.0, 0.5, 0.382], ["Si", 0.1667, 0.8333, 0.382], ["Si", 0.0, 0.0, 0.382], ["Si", 0.1667, 0.3333, 0.382], ["Si", 0.3333, 0.6667, 0.382], ["Si", 0.3333, 0.1667, 0.382], ["Si", 0.5, 0.5, 0.382], ["Si", 0.6667, 0.8333, 0.382], ["Si", 0.5, 1.0, 0.382], ["Si", 0.6667, 0.3333, 0.382], ["Si", 0.8333, 0.6667, 0.382], ["Si", 0.8333, 0.1667, 0.382], ["C", 0.1667, 0.6667, 0.3681], ["C", 0.3333, 0.0, 0.3681], ["C", 0.1667, 0.1667, 0.3681], ["C", 0.3333, 0.5, 0.3681], ["C", 0.5, 0.8333, 0.3681], ["C", 0.5, 0.3333, 0.3681], ["C", 0.6667, 0.6667, 0.3681], ["C", 0.8333, 0.0, 0.3681], ["C", 0.6667, 0.1667, 0.3681], ["C", 0.8333, 0.5, 0.3681], ["C", 0.0, 0.8333, 0.3681], ["C", 0.0, 0.3333, 0.3681], ["H", 0.1667, 0.6667, 0.3445], ["H", 0.3333, 0.0, 0.3445], ["H", 0.1667, 0.1667, 0.3445], ["H", 0.3333, 0.5, 0.3445], ["H", 0.5, 0.8333, 0.3445], ["H", 0.5, 0.3333, 0.3445], ["H", 0.6667, 0.6667, 0.3445], ["H", 0.8333, 0.0, 0.3445], ["H", 0.6667, 0.1667, 0.3445], ["H", 0.8333, 0.5, 0.3445], ["H", 0.0, 0.8333, 0.3445], ["H", 0.0, 0.3333, 0.3445], ["Si", 0.997, 0.4979, 0.9989], ["Si", 0.1604, 0.8283, 0.0022], ["Si", 0.998, 0.9958, 0.0021], ["Si", 0.1625, 0.3291, 0.0004], ["Si", 0.3343, 0.6638, 0.0002], ["Si", 0.3327, 0.1684, 0.0011], ["Si", 0.5, 0.4969, 0.9984], ["Si", 0.6659, 0.831, 1.0], ["Si", 0.5011, 0.9957, 0.0016], ["Si", 0.665, 0.3273, 0.9976], ["Si", 0.832, 0.6639, 0.0009], ["Si", 0.8367, 0.1645, 0.0004], ["C", 0.1666, 0.6645, 0.0134], ["C", 0.3323, 0.9984, 0.0137], ["C", 0.1651, 0.1641, 0.0143], ["C", 0.3316, 0.4957, 0.0133], ["C", 0.4995, 0.8303, 0.0144], ["C", 0.5008, 0.3315, 0.0132], ["C", 0.6655, 0.6643, 0.0137], ["C", 0.8324, 0.9969, 0.0143], ["C", 0.6679, 0.1634, 0.0132], ["C", 0.83, 0.4959, 0.0133], ["C", 0.9974, 0.8306, 0.0152], ["C", 0.999, 0.3327, 0.0141], ["Si", 0.1666, 0.6659, 0.0553], ["Si", 0.3332, 0.9998, 0.0557], ["Si", 0.1666, 0.1666, 0.0558], ["Si", 0.333, 0.4991, 0.0551], ["Si", 0.5, 0.8326, 0.0557], ["Si", 0.5007, 0.3337, 0.055], ["Si", 0.6661, 0.6659, 0.0552], ["Si", 0.8327, 0.9992, 0.0557], ["Si", 0.6674, 0.1665, 0.0552], ["Si", 0.8321, 0.4986, 0.0549], ["Si", 0.9992, 0.8327, 0.0563], ["Si", 0.9997, 0.3335, 0.0554], ["C", 0.1667, 0.5, 0.0692], ["C", 0.3333, 0.8333, 0.0692], ["C", 0.1667, 1.0, 0.0692], ["C", 0.3333, 0.3333, 0.0692], ["C", 0.5, 0.6667, 0.0692], ["C", 0.5, 0.1667, 0.0692], ["C", 0.6667, 0.5, 0.0692], ["C", 0.8333, 0.8333, 0.0692], ["C", 0.6667, 1.0, 0.0692], ["C", 0.8333, 0.3333, 0.0692], ["C", 0.0, 0.6667, 0.0692], ["C", 0.0, 0.1667, 0.0692], ["Si", 0.1667, 0.5, 0.111], ["Si", 0.3333, 0.8333, 0.111], ["Si", 0.1667, 1.0, 0.111], ["Si", 0.3333, 0.3333, 0.111], ["Si", 0.5, 0.6667, 0.111], ["Si", 0.5, 0.1667, 0.111], ["Si", 0.6667, 0.5, 0.111], ["Si", 0.8333, 0.8333, 0.111], ["Si", 0.6667, 1.0, 0.111], ["Si", 0.8333, 0.3333, 0.111], ["Si", 0.0, 0.6667, 0.111], ["Si", 0.0, 0.1667, 0.111], ["C", 0.1667, 0.6667, 0.1249], ["C", 0.3333, 0.0, 0.1249], ["C", 0.1667, 0.1667, 0.1249], ["C", 0.3333, 0.5, 0.1249], ["C", 0.5, 0.8333, 0.1249], ["C", 0.5, 0.3333, 0.1249], ["C", 0.6667, 0.6667, 0.1249], ["C", 0.8333, 0.0, 0.1249], ["C", 0.6667, 0.1667, 0.1249], ["C", 0.8333, 0.5, 0.1249], ["C", 0.0, 0.8333, 0.1249], ["C", 0.0, 0.3333, 0.1249], ["Si", 0.1667, 0.6667, 0.1665], ["Si", 0.3333, 0.0, 0.1665], ["Si", 0.1667, 0.1667, 0.1665], ["Si", 0.3333, 0.5, 0.1665], ["Si", 0.5, 0.8333, 0.1665], ["Si", 0.5, 0.3333, 0.1665], ["Si", 0.6667, 0.6667, 0.1665], ["Si", 0.8333, 0.0, 0.1665], ["Si", 0.6667, 0.1667, 0.1665], ["Si", 0.8333, 0.5, 0.1665], ["Si", 0.0, 0.8333, 0.1665], ["Si", 0.0, 0.3333, 0.1665], ["C", 1.0, 0.5, 0.1802], ["C", 0.1667, 0.8333, 0.1802], ["C", 0.0, 0.0, 0.1802], ["C", 0.1667, 0.3333, 0.1802], ["C", 0.3333, 0.6667, 0.1802], ["C", 0.3333, 0.1667, 0.1802], ["C", 0.5, 0.5, 0.1802], ["C", 0.6667, 0.8333, 0.1802], ["C", 0.5, 1.0, 0.1802], ["C", 0.6667, 0.3333, 0.1802], ["C", 0.8333, 0.6667, 0.1802], ["C", 0.8333, 0.1667, 0.1802], ["Si", 1.0, 0.5, 0.222], ["Si", 0.1667, 0.8333, 0.222], ["Si", 0.0, 0.0, 0.222], ["Si", 0.1667, 0.3333, 0.222], ["Si", 0.3333, 0.6667, 0.222], ["Si", 0.3333, 0.1667, 0.222], ["Si", 0.5, 0.5, 0.222], ["Si", 0.6667, 0.8333, 0.222], ["Si", 0.5, 1.0, 0.222], ["Si", 0.6667, 0.3333, 0.222], ["Si", 0.8333, 0.6667, 0.222], ["Si", 0.8333, 0.1667, 0.222], ["C", 0.1667, 0.6667, 0.2359], ["C", 0.3333, 0.0, 0.2359], ["C", 0.1667, 0.1667, 0.2359], ["C", 0.3333, 0.5, 0.2359], ["C", 0.5, 0.8333, 0.2359], ["C", 0.5, 0.3333, 0.2359], ["C", 0.6667, 0.6667, 0.2359], ["C", 0.8333, 0.0, 0.2359], ["C", 0.6667, 0.1667, 0.2359], ["C", 0.8333, 0.5, 0.2359], ["C", 0.0, 0.8333, 0.2359], ["C", 0.0, 0.3333, 0.2359], ["H", 0.1667, 0.6667, 0.2595], ["H", 0.3333, 0.0, 0.2595], ["H", 0.1667, 0.1667, 0.2595], ["H", 0.3333, 0.5, 0.2595], ["H", 0.5, 0.8333, 0.2595], ["H", 0.5, 0.3333, 0.2595], ["H", 0.6667, 0.6667, 0.2595], ["H", 0.8333, 0.0, 0.2595], ["H", 0.6667, 0.1667, 0.2595], ["H", 0.8333, 0.5, 0.2595], ["H", 0.0, 0.8333, 0.2595], ["H", 0.0, 0.3333, 0.2595], ["O", 0.1442, 0.3065, 0.9643], ["O", 0.1264, 0.2645, 0.9103], ["O", 0.6974, 0.3315, 0.6394], ["Ti", 0.1502, 0.9092, 0.8837], ["O", 0.5137, 0.7327, 0.7847], ["O", 0.1837, 0.1457, 0.7734], ["O", 0.328, 0.1596, 0.9641], ["Ti", 0.3214, 0.8329, 0.6647], ["N", 0.8178, 0.9976, 0.6913], ["O", 0.9625, 0.823, 0.8613], ["O", 0.0221, 0.7483, 0.8014], ["O", 0.9835, 0.3228, 0.692], ["Ti", 0.8215, 0.2252, 0.7742], ["O", 0.8502, 0.0543, 0.9117], ["O", 0.153, 0.8413, 0.9654], ["O", 0.1846, 0.16, 0.6955], ["O", 0.8336, 0.6849, 0.6412], ["N", 0.3384, 0.683, 0.6427], ["O", 0.8656, 0.5026, 0.6873], ["Ti", 0.0218, 0.4502, 0.8339], ["O", 0.9969, 0.9937, 0.9649], ["Ti", 0.9849, 0.2556, 0.8845], ["Ti", 0.7478, 0.0408, 0.8442], ["O", 0.5083, 0.996, 0.6395], ["N", 0.2026, 0.6177, 0.819], ["Ti", 0.2125, 0.7826, 0.7983], ["Sr", 0.6302, 0.4673, 0.6686], ["O", 0.0521, 0.9856, 0.9105], ["O", 0.1887, 0.7021, 0.6929], ["Sr", 0.3957, 0.6897, 0.863], ["Sr", 0.495, 0.8554, 0.7397], ["O", 0.6718, 0.1988, 0.7981], ["Ti", 0.1125, 0.2582, 0.7794], ["O", 0.0451, 0.7405, 0.9133], ["Sr", 0.1852, 0.3414, 0.6623], ["O", 0.3347, 0.006, 0.9141], ["Ti", 0.8541, 0.3446, 0.6657], ["O", 0.5533, 0.3312, 0.7127], ["Sr", 0.3797, 0.3103, 0.9176], ["O", 0.9935, 0.7046, 0.728], ["O", 0.7661, 0.9792, 0.8071], ["Ti", 0.6847, 0.284, 0.8566], ["Ti", 0.5309, 0.435, 0.8156], ["O", 0.4874, 0.9893, 0.9648], ["Ti", 0.5183, 0.1492, 0.7091], ["O", 0.7111, 0.637, 0.8171], ["Ti", 0.4757, 0.6558, 0.6677], ["O", 0.8617, 0.3797, 0.7539], ["O", 0.3161, 0.1788, 0.6403], ["Ti", 0.8966, 0.6776, 0.8319], ["O", 0.1156, 0.441, 0.8673], ["O", 0.8535, 0.1565, 0.9642], ["O", 0.9912, 0.2054, 0.7486], ["Sr", 0.7543, 0.5301, 0.7441], ["O", 0.3585, 0.529, 0.6973], ["O", 0.9896, 0.3055, 0.8033], ["O", 0.9978, 0.5028, 0.9638], ["Ti", 0.0166, 0.7001, 0.6892], ["Ti", 0.6613, 0.9957, 0.665], ["Sr", 0.8165, 0.4902, 0.9281], ["O", 0.6833, 0.6959, 0.69], ["O", 0.936, 0.0824, 0.8599], ["Ti", 0.9975, 0.1437, 0.9418], ["N", 0.3508, 0.0209, 0.6891], ["O", 0.0078, 0.8723, 0.6859], ["O", 0.2615, 0.0825, 0.8657], ["O", 0.2604, 0.7326, 0.765], ["Ti", 0.5097, 0.6597, 0.9444], ["N", 0.4983, 0.5011, 0.9606], ["Ti", 0.3915, 0.0342, 0.847], ["O", 0.7245, 0.0746, 0.7479], ["Ti", 0.8431, 0.1511, 0.7128], ["N", 0.6756, 0.8461, 0.642], ["O", 0.7954, 0.7612, 0.9135], ["N", 0.4698, 0.5184, 0.6413], ["O", 0.8497, 0.2518, 0.8521], ["Ti", 0.8204, 0.8393, 0.6677], ["Sr", 0.6661, 0.1245, 0.9259], ["Ti", 0.2004, 0.0366, 0.6693], ["O", 0.7826, 0.788, 0.7623], ["O", 0.6395, 0.3188, 0.8917], ["Sr", 0.1604, 0.5142, 0.9284], ["O", 0.42, 0.5978, 0.9087], ["Sr", 0.1067, 0.5207, 0.7307], ["O", 0.6602, 0.3108, 0.9622], ["Ti", 0.3318, 0.5766, 0.7958], ["O", 0.6851, 0.8615, 0.8645], ["N", 0.873, 0.4999, 0.8417], ["Ti", 0.8561, 0.9109, 0.8861], ["Ti", 0.325, 0.9928, 0.9518], ["O", 0.6553, 0.8275, 0.964], ["O", 0.0101, 0.0132, 0.6405], ["N", 0.1802, 0.8502, 0.6435], ["Ti", 0.7014, 0.7907, 0.7945], ["O", 0.5043, 0.8511, 0.6869], ["N", 0.357, 0.9845, 0.8072], ["Ti", 0.4935, 0.1667, 0.7859], ["O", 0.0025, 0.4713, 0.6394], ["O", 0.8282, 0.1699, 0.6396], ["Sr", 0.0146, 0.9555, 0.736], ["O", 0.5183, 0.2686, 0.8352], ["O", 0.2637, 0.8466, 0.8632], ["Sr", 0.3492, 0.3353, 0.7311], ["O", 0.4742, 0.0906, 0.749], ["N", 0.5847, 0.0672, 0.8577], ["O", 0.3501, 0.6644, 0.964], ["N", 0.6964, 0.1698, 0.691], ["O", 0.9068, 0.325, 0.9098], ["N", 0.3846, 0.4825, 0.8218], ["Ti", 0.9635, 0.8193, 0.9362], ["O", 0.8505, 0.6802, 0.965], ["O", 0.2443, 0.4422, 0.7652], ["N", 0.5186, 0.3606, 0.7795]]}, "definitions": "The barrier for holes is the channel's valence edge less the insulator's, and that for electrons is the insulator's conduction edge less the channel's. By our own rule, the glass's valence edge passes over one filled level for every 20 anions, which in oxides usually puts it 0.2 to 0.7 eV under the highest, and with nitrogen can put it further. Its conduction edge passes over up to as many empty levels that are spread over fewer than ten atoms.", "run_times": ["r²SCAN and HSE06 on the channel's crystal (8 atoms): 8 s on 16 vCPUs (Intel Xeon).", "melt, quench and vibrations of the glass with PET-MAD, 6 runs (102 atoms): 1,636 to 1,842 s each on 4 vCPUs (AMD EPYC).", "r²SCAN relaxation of the glass in the DFT code, 6 runs (102 atoms): 152 to 692 s each on 16 vCPUs (AMD EPYC, Intel Xeon).", "levels of the glass in the DFT code, once with HSE06 and twice with dielectric-dependent PBE0, 6 runs (102 atoms): 375 to 669 s each on 16 vCPUs (Intel Xeon).", "melt and quench of the insulator on the channel with PET-MAD, 10 runs (281 atoms): 1,233 to 2,043 s each on 16 vCPUs (AMD EPYC).", "r²SCAN relaxation of the stack in the DFT code, 10 runs (377 atoms): 285 to 644 s each on 16 vCPUs (AMD EPYC, Intel Xeon)."]}